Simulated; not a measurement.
{"material": "amorphous Zr₇₆Al₂₄ oxide", "family": "amorphous high-κ oxides", "design": {"base": "Zr", "second": "Al", "second_percent": 24, "third": null, "third_percent": 0, "fourth": null, "fourth_percent": 0, "nitrogen": 0}, "nominal_atomic_percent": {"Al": 8.33, "O": 65.28, "Zr": 26.39}, "method": "One cell of this glass, which learned potentials quenched from the melt and DFT then relaxed. One cell's values scatter about the glass's. Springs kept the hot anions from pairing. So fast a quench leaves more disorder than a real glass has, and the composition may really crystallise or unmix. VASP then calculated the cells in r²SCAN+rVV10 at one k-point, without spin. A cell counts as relaxed if no force is over 0.15 eV/Å. A learned potential proposes how the ions follow a strain or a field, and directions in which it slides are pinned. That can leave one cell's modulus a fifth too high. The moduli are Voigt's averages, an upper bound. Neighbours are counted within 1.32 times the cation's usual distance to its three nearest anions, and their means are over the cations. The mean bond length averages each kind of bond's median. The formation energy is from the elements' crystals and molecules, whose runs had their own cutoff and k-meshes, with no correction. The electrons' responses are plain r²SCAN's. The spectrum is of independent electrons on a finer mesh, with the empty bands raised by HSE06's shift. Tauc's line is fitted where α is 30,000 to 200,000 per cm, and no gap is given where it ends well below the cells' lowest transitions. The index is at 633 nm, from ε∞ in a finite field, with that spectrum's dispersion.", "check_against_measurements": {"summary": "Against measurements on dense films and bulk glasses of oxides and oxynitrides, this method's mean error, and its root-mean-square error in a change, were: density 1% low and 5% (45 cases); Young's modulus 18% low and 21% (29 cases); index 1% high and 3% (34 cases); dielectric constant κ 3% low and 37% (76 cases); Tauc gap 13% low and 23% (31 cases, and 1 with no value). Over amorphous materials of all sorts, they were 1% high and 2% for 50 bond lengths, and 1% high and 13% for 53 coordination numbers. No formation energy or thermal conductivity was compared.", "properties": {"density": {"bar": "met", "least_change_taken_as_resolved": "12%"}, "Young's modulus": {"bar": "missed, with an error in a change of 21% (23% among films), against a bar of 11% and 64% for predicting no change", "least_change_taken_as_resolved": "26%"}, "refractive index": {"bar": "missed, with an error in a change of 4.1% among films, against a bar of 3.5% and 19% for predicting no change", "least_change_taken_as_resolved": "7%"}, "dielectric constant κ": {"bar": "missed, with an error in a change of 37% (45% among films), against a bar of 15% and 90% for predicting no change", "least_change_taken_as_resolved": "57%"}, "Tauc gap": {"bar": "missed, with an error in a change of 23%, against a bar of 9% and 39% for predicting no change", "least_change_taken_as_resolved": "26%"}, "mean bond length": {"bar": "missed, with an error in a change of 2.7% among films, against a bar of 2% and 22% for predicting no change", "least_change_taken_as_resolved": "4%"}, "mean coordination number": {"bar": "missed, with an error in a change of 13% (15% among films), against a bar of 10% and 69% for predicting no change", "least_change_taken_as_resolved": "17%"}}}, "known_limit": "In the comparison with measurements, five of nine films with much La or Zr had a calculated κ of 1.6 to 1.8 times the measured one, though two of LaLuO₃ had a third too little. So a rise in κ that comes from adding either may not be real.", "atoms_in_the_cell": {"Al": 8, "O": 64, "Zr": 26}, "density_g_per_cm3": 5.07, "youngs_modulus_gpa": 124.857, "mean_coordination": 6.206, "mean_bond_length_angstrom": 2.089, "formation_energy_ev_per_atom": -3.526, "static_dielectric_constant": 19.728, "refractive_index": 2.101, "tauc_gap_ev": 4.932, "bulk_modulus_gpa": 116.903, "shear_modulus_gpa": 47.223, "electronic_dielectric_constant": 4.27, "hse06_gap_between_levels_at_gamma_ev": 4.549, "failures": [], "structure_from_the_learned_potential": {"cubic_cell_side_angstrom": 10.584, "positions_angstrom": {"Al": [[9.672, 5.735, 8.261], [0.66, 9.478, 3.79], [6.232, 7.441, 4.474], [1.718, 1.62, 2.376], [3.828, 4.351, 5.172], [2.844, 1.32, 7.148], [8.503, 6.473, 3.215], [3.38, 9.613, 1.704]], "O": [[5.789, 4.116, 8.9], [8.462, 1.806, 4.259], [5.234, 4.39, 6.189], [2.887, 1.547, 3.665], [5.861, 9.276, 4.876], [9.992, 3.927, 7.966], [2.512, 0.198, 8.693], [9.287, 1.399, 6.96], [8.772, 3.045, 0.307], [6.886, 5.956, 3.602], [0.4, 8.862, 0.074], [8.217, 9.18, 6.719], [0.007, 8.393, 2.53], [4.638, 10.571, 2.549], [0.405, 8.648, 7.327], [4.326, 1.97, 8.133], [4.078, 5.239, 0.613], [8.553, 6.366, 6.982], [0.356, 0.496, 3.017], [3.497, 7.949, 8.17], [9.777, 6.175, 4.419], [3.516, 8.355, 5.627], [4.346, 0.168, 6.575], [2.63, 5.632, 5.571], [7.401, 3.573, 6.705], [9.066, 4.748, 2.589], [5.891, 9.857, 8.552], [5.225, 1.642, 0.272], [2.229, 0.306, 1.183], [2.887, 2.788, 1.43], [5.772, 6.997, 8.827], [1.057, 7.955, 4.983], [8.028, 8.038, 4.306], [2.49, 9.398, 3.415], [0.828, 2.209, 10.176], [4.231, 4.199, 3.47], [6.122, 3.32, 1.915], [0.377, 2.826, 2.554], [0.185, 3.743, 5.232], [10.104, 6.397, 9.895], [2.195, 6.45, 10.05], [5.672, 7.291, 0.946], [1.614, 6.069, 2.836], [8.021, 8.975, 10.063], [5.968, 7.011, 6.199], [3.098, 2.944, 6.062], [0.616, 4.902, 0.991], [8.067, 5.369, 9.163], [4.033, 9.352, 0.008], [2.005, 0.195, 5.829], [10.028, 0.143, 8.775], [5.276, 1.685, 4.542], [4.717, 7.011, 3.547], [2.41, 4.143, 8.698], [0.602, 6.023, 7.233], [9.924, 9.844, 5.05], [6.964, 0.775, 6.471], [2.879, 7.849, 1.56], [7.606, 1.673, 9.147], [9.675, 0.534, 0.655], [1.131, 1.978, 7.43], [7.027, 5.169, 0.732], [8.642, 7.092, 1.475], [8.227, 10.351, 2.709]], "Zr": [[0.981, 7.087, 0.919], [9.335, 1.591, 2.363], [4.59, 2.124, 2.483], [8.995, 2.94, 5.82], [3.862, 10.555, 4.598], [5.471, 5.353, 2.206], [5.557, 2.27, 6.49], [6.566, 5.372, 7.471], [2.362, 4.233, 0.059], [6.592, 3.17, 10.381], [7.727, 10.249, 4.848], [4.492, 0.42, 9.47], [0.318, 4.682, 3.406], [1.47, 4.011, 6.987], [9.582, 7.685, 5.81], [5.06, 8.648, 6.992], [7.18, 7.094, 10.276], [7.86, 10.419, 8.278], [9.743, 2.24, 9.099], [2.8, 7.343, 3.801], [0.288, 0.041, 6.774], [9.139, 5.021, 0.545], [1.076, 0.115, 10.136], [4.02, 7.276, 10.229], [1.995, 7.472, 6.858], [9.185, 9.233, 1.249]]}}, "structure_relaxed_by_dft": {"cubic_cell_side_angstrom": 10.576, "positions_angstrom": {"Al": [[9.654, 5.714, 8.253], [0.657, 9.482, 3.797], [6.228, 7.441, 4.462], [1.704, 1.625, 2.388], [3.819, 4.335, 5.158], [2.846, 1.319, 7.14], [8.506, 6.474, 3.217], [3.37, 9.606, 1.698]], "O": [[5.773, 4.117, 8.891], [8.461, 1.799, 4.263], [5.231, 4.386, 6.165], [2.894, 1.558, 3.664], [5.861, 9.264, 4.871], [9.98, 3.916, 7.941], [2.5, 0.196, 8.673], [9.28, 1.379, 6.961], [8.77, 3.03, 0.331], [6.884, 5.959, 3.589], [0.394, 8.846, 0.06], [8.192, 9.15, 6.725], [0.018, 8.4, 2.526], [4.638, 10.551, 2.536], [0.403, 8.641, 7.328], [4.335, 1.965, 8.137], [4.083, 5.225, 0.6], [8.535, 6.348, 6.977], [0.355, 0.509, 3.035], [3.501, 7.944, 8.163], [9.788, 6.185, 4.414], [3.52, 8.34, 5.626], [4.348, 0.191, 6.559], [2.619, 5.606, 5.576], [7.386, 3.557, 6.699], [9.054, 4.75, 2.601], [5.877, 9.856, 8.553], [5.212, 1.653, 0.278], [2.221, 0.315, 1.193], [2.879, 2.788, 1.435], [5.78, 7.003, 8.809], [1.063, 7.959, 4.982], [8.027, 8.031, 4.296], [2.483, 9.4, 3.407], [0.84, 2.217, 10.163], [4.218, 4.196, 3.46], [6.13, 3.323, 1.926], [0.366, 2.827, 2.545], [0.183, 3.739, 5.231], [10.091, 6.38, 9.885], [2.189, 6.435, 10.053], [5.673, 7.296, 0.94], [1.624, 6.061, 2.842], [8.02, 8.969, 10.056], [5.968, 7.009, 6.186], [3.106, 2.929, 6.062], [0.609, 4.897, 1.006], [8.057, 5.339, 9.159], [3.996, 9.343, 10.571], [2.007, 0.189, 5.81], [10.024, 0.147, 8.782], [5.299, 1.676, 4.523], [4.717, 7.015, 3.54], [2.406, 4.149, 8.683], [0.582, 6.024, 7.225], [9.913, 9.833, 5.061], [6.965, 0.763, 6.468], [2.878, 7.844, 1.564], [7.61, 1.679, 9.14], [9.695, 0.532, 0.664], [1.127, 1.979, 7.417], [7.019, 5.169, 0.73], [8.659, 7.083, 1.471], [8.217, 10.35, 2.704]], "Zr": [[0.968, 7.082, 0.916], [9.309, 1.613, 2.358], [4.593, 2.119, 2.479], [8.991, 2.931, 5.829], [3.858, 10.553, 4.584], [5.463, 5.35, 2.203], [5.555, 2.263, 6.478], [6.553, 5.364, 7.453], [2.349, 4.217, 0.062], [6.584, 3.176, 10.375], [7.723, 10.245, 4.834], [4.482, 0.428, 9.476], [0.323, 4.681, 3.415], [1.47, 4.022, 6.974], [9.577, 7.674, 5.821], [5.073, 8.645, 6.981], [7.179, 7.087, 10.256], [7.85, 10.403, 8.276], [9.739, 2.235, 9.094], [2.8, 7.348, 3.792], [0.301, 0.045, 6.779], [9.131, 5.012, 0.556], [1.077, 0.109, 10.138], [4.016, 7.27, 10.221], [1.996, 7.473, 6.852], [9.174, 9.229, 1.249]]}}, "run_times": ["melt and quench on the learned potential PET-MAD-S 1.6 (with VASP's single points, to correct its pressure), 6 runs (98 atoms): 3,618 to 10,490 s each on 4 vCPUs (AMD EPYC, Intel Xeon).", "r²SCAN+rVV10 relaxation in VASP, 6 runs (98 atoms): 226 to 1,088 s each on 16 vCPUs (AMD EPYC, Intel Xeon).", "r²SCAN response to a field in VASP, 4 runs (98 atoms): 943 to 1,589 s each on 16 vCPUs (AMD EPYC, Intel Xeon).", "r²SCAN+rVV10 force constants in VASP, 4 runs (98 atoms): 369 to 533 s each on 16 vCPUs (Intel Xeon).", "r²SCAN+rVV10 elastic constants in VASP, 6 runs (98 atoms): 592 to 1,111 s each on 16 vCPUs (AMD EPYC, Intel Xeon).", "HSE06 levels in VASP, 4 runs (98 atoms): 139 to 273 s each on 16 vCPUs (AMD EPYC, Intel Xeon).", "r²SCAN optical spectrum in VASP, 4 runs (98 atoms): 557 to 1,807 s each on 16 vCPUs (AMD EPYC, Intel Xeon)."]}